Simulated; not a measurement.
{"formula": "Gd6CoTe2", "space_group": "P-62m", "property": "orbital make-up of the electronic states", "method": {"name": "r²SCAN+rVV10, with Löwdin's projections of the states", "program": "our DFT code", "known_error": "In our tests on 61 crystals, our DFT code and VASP agreed within 0.05 eV on a centre and 1 point on a share nine times in ten, but another choice of orbitals often changes a share by 10 to 60% of itself, and typically moves a centre by 0.1 eV, or by 0.3 for an early metal's d and 0.7 for a metal's p."}, "notes": ["Our DFT code projects the states on free atoms' orbitals, made orthogonal by Löwdin's method, and our own script averages over energy, so counts and shares are approximate.", "A shell's centre is the mean energy of the middle 80% of its filled states, over all its element's atoms, and its marks are the means around their 10% and 90% points. Its count includes its share of the bonds, so a formally empty shell has one too.", "r²SCAN puts Gd's filled 4f states about 3 eV too high, and its empty ones too low.", "Energies are from the Fermi level, and states are counted down to −12 eV, or −17 for Gd 5d, Te 5s and Te 5p. A shell may have gaps between its marks, so its centre is a mean and needn't be a level. Weight in a distant band can pull a mark far out, and the centre too.", "Densities of states are of both spins, and are converged to about 5%, except beside narrow peaks and in dips. Those at the Fermi level are averaged over about 0.1 eV, so beside a steep edge they take in its tail.", "The rest of the states lies in shells that aren't named, such as most elements' outer s, or in no orbital, as between the atoms. Most metals' empty p shells aren't projected on, so their neighbours' counts and shares take in part of that weight.", "The d shell of Gd is wide enough to take in part of the neighbours' states, so its weight in the filled states and at the Fermi level can be too high.", "These states are calculated without spin–orbit coupling, which would split Gd 4f and Te 5p.", "The remaining notes are on the crystal's structure and ground state.", "r²SCAN+rVV10 can give a metal moments that are too large, or that the real one lacks, and can choose the wrong order."], "structure": {"cell": {"a": 8.419, "c": 3.951}, "sites": [["Gd", "3f", 0.4073, 0, 0], ["Gd", "3g", 0.7616, 0, 0.5], ["Co", "1a", 0, 0, 0], ["Te", "2d", "1/3", "2/3", 0.5]], "relaxed_in": "r²SCAN+rVV10", "starting_structure": "a calculated one from the Open Quantum Materials Database"}, "values": {"filled_shells": {"Gd 5d": {"electrons_per_atom": 2.3, "centre_eV": -1.87, "lower_mark_eV": -5.5, "upper_mark_eV": -0.2}, "Gd 4f": {"electrons_per_atom": 7.0, "centre_eV": -5.63, "lower_mark_eV": -6.0, "upper_mark_eV": -5.3}, "Co 3d": {"electrons_per_atom": 7.8, "centre_eV": -1.86, "lower_mark_eV": -2.6, "upper_mark_eV": -0.5}, "Te 5s": {"electrons_per_atom": 1.6, "centre_eV": -12.66, "lower_mark_eV": -13.0, "upper_mark_eV": -11.6}, "Te 5p": {"electrons_per_atom": 4.3, "centre_eV": -4.47, "lower_mark_eV": -5.6, "upper_mark_eV": -2.8}}, "states_at_the_fermi_level_per_eV_per_atom": 0.8, "mean_states_per_eV_per_atom_in_ranges_from_the_fermi_level": {"−1.5 to 0 eV": 0.77, "−0.3 to 0 eV": 1.1, "0 to 0.3 eV": 0.65, "0 to 1.5 eV": 2.36}, "shares_at_the_fermi_level_percent": {"Gd 5d": 68, "Co 3d": 14, "Gd 4f": 4, "Te 5p": 2, "the rest": 13}, "states_at_the_fermi_level_per_eV_per_atom_of_its_element": {"Gd 5d": 0.82, "Gd 4f": 0.043, "Co 3d": 0.99, "Te 5s": 0.015, "Te 5p": 0.074}}, "ground_state": {"method": "r²SCAN+rVV10", "program": "our DFT code", "energy_above_hull_meV_per_atom": 19, "magnetic_order": "ferrimagnetic"}, "notes_on_the_results": {"notes": ["Within 1.5 eV of the Fermi level the density of states, per eV and atom and averaged over about 0.1 eV, is highest (7.78) at +1.25 eV. It stays above half of that from +1.07 to +1.38 eV. Within 1.5 eV of the Fermi level it is lowest (0.52) at −1.00 eV."]}, "run_times": {"this_property": ["Our DFT code, r²SCAN+rVV10 single point with density of states (9 atoms, 225 k-points, 1,377-point k-mesh for the density of states, spin-polarised): 1.7 min on 16 vCPUs (AMD EPYC)."]}}